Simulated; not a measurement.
{"formula": "Sr2FePtO6", "space_group": "P2_1/c", "property": "phonon spectrum", "method": {"name": "harmonic phonons by finite displacements in r²SCAN+U", "program": "The DFT code for the forces and phonopy 4.13 for the interpolation, with our own scripts for the force constants and sums", "known_error": "In our tests on crystals that r²SCAN makes magnetic metals, the highest optical frequency at Γ, without any longitudinal shift, was typically 4% from the measured one and at worst 19% (12 crystals), but it gave a stable ferromagnet (hcp Co) a large imaginary mode in two programs."}, "notes": ["The force constants are from frozen waves at 8 distinct wavevectors, on a superlattice that is at least 11 Å across.", "The electrons are smeared by 0.15 eV, which weakens any anomaly that comes from the Fermi surface.", "The sums over the modes are given whether or not the crystal survives to each temperature, and leave out anharmonicity, thermal expansion, the electrons' part and the spins' part.", "The k-points can move a metal's low modes far: in our tests a denser mesh raised one by half in one metal, and made a large imaginary one real in another.", "An instability that the Fermi surface causes between the calculated wavevectors could be missed, as could a weak one to a uniform strain.", "The Debye temperature is that of a Debye spectrum with the same mean frequency, and can lie far from the usual one, which rests on the sound waves.", "The dispersion's lines are in the reciprocal axes of the conventional cell, and run from Γ up to the wave that doubles the primitive cell. A point with * is interpolated, which is least sure for the lowest branches, and can make a real mode imaginary.", "Wavevectors q are in the reciprocal axes of the conventional cell.", "The values leave out spin–orbit coupling.", "The remaining notes are on the crystal's structure and ground state.", "The magnetic orders were compared without spin–orbit coupling, which is strong on Pt, and can change which is lowest.", "r²SCAN+U can choose the wrong magnetic order, or give one to a crystal that really has none."], "caution": "Some of these results are doubtful; see the notes after them.", "structure": {"cell": {"a": 5.592, "b": 5.553, "c": 9.651, "beta": 125.39}, "sites": [["Sr", "4e", 0.252, 0.0144, 0.7499], ["Fe", "2a", 0, 0, 0], ["Pt", "2d", 0.5, 0, 0.5], ["O", "4e", 0.2024, 0.0031, 0.2509], ["O", "4e", 0.2555, 0.7282, 0.0252], ["O", "4e", 0.2972, 0.2299, 0.025]], "relaxed_in": "r²SCAN+U (U = 2.5 eV on Fe)", "starting_structure": "a calculated one from the Alexandria database"}, "values": {"has_imaginary_modes": false, "highest_frequency_cm-1": 737, "optical_frequencies_at_gamma_cm-1": [69, 78, 88, 92, 109, 110, 113, 117, 120, 128, 140, 142, 144, 146, 147, 150, 152, 159, 189, 224, 235, 237, 241, 241, 244, 249, 268, 272, 275, 280, 286, 292, 294, 314, 326, 326, 333, 344, 349, 353, 362, 362, 370, 390, 398, 545, 548, 578, 578, 579, 583, 585, 591, 591, 596, 708, 727], "frequencies_at_zone_boundary_cm-1": {"q = (0, 0, 1/2)": [54, 54, 66, 66, 94, 94, 114, 114, 119, 119, 122, 122, 128, 128, 147, 147, 150, 150, 156, 156, 162, 162, 204, 204, 234, 234, 245, 245, 250, 250, 266, 266, 289, 289, 300, 300, 319, 319, 331, 331, 349, 349, 360, 360, 371, 371, 383, 383, 563, 563, 565, 565, 583, 583, 589, 589, 611, 611, 726, 726], "q = (1/2, 0, 1/2)": [75, 75, 86, 86, 96, 96, 105, 105, 120, 120, 128, 128, 134, 134, 149, 149, 159, 159, 168, 168, 174, 174, 215, 215, 226, 226, 240, 240, 254, 254, 266, 266, 276, 276, 308, 308, 316, 316, 324, 324, 338, 338, 347, 347, 392, 392, 398, 398, 556, 556, 561, 561, 585, 585, 600, 600, 614, 614, 728, 728], "q = (1/2, 0, 0)": [77, 77, 87, 90, 94, 95, 108, 108, 111, 119, 120, 124, 144, 147, 157, 158, 162, 166, 169, 173, 180, 181, 208, 217, 224, 226, 237, 243, 243, 246, 248, 252, 292, 292, 294, 299, 314, 318, 322, 327, 342, 348, 350, 357, 357, 363, 410, 413, 556, 557, 559, 560, 588, 599, 601, 607, 613, 614, 736, 737], "q = (0, 1/2, 0)": [80, 80, 87, 87, 102, 102, 108, 108, 117, 117, 130, 130, 135, 135, 159, 159, 161, 161, 172, 172, 183, 183, 215, 215, 230, 230, 237, 237, 252, 252, 273, 273, 293, 293, 298, 298, 303, 303, 330, 330, 345, 345, 357, 357, 376, 376, 392, 392, 557, 557, 560, 560, 580, 580, 602, 602, 610, 610, 728, 728], "q = (1/2, 1/2, 1/2)": [80, 80, 86, 86, 106, 106, 107, 107, 113, 113, 116, 116, 128, 128, 131, 131, 149, 149, 164, 164, 224, 224, 240, 240, 246, 246, 248, 248, 258, 258, 284, 284, 286, 286, 292, 292, 298, 298, 327, 327, 337, 337, 357, 357, 392, 392, 399, 399, 544, 544, 551, 551, 580, 580, 586, 586, 589, 589, 708, 708], "q = (0, 1/2, 1/2)": [87, 87, 91, 91, 97, 97, 102, 102, 118, 118, 119, 119, 151, 151, 167, 167, 169, 169, 177, 177, 181, 181, 208, 208, 230, 230, 239, 239, 246, 246, 265, 265, 286, 286, 304, 304, 308, 308, 326, 326, 345, 345, 350, 350, 365, 365, 400, 400, 557, 557, 560, 560, 595, 595, 604, 604, 607, 607, 736, 736], "q = (1/2, 1/2, 0)": [90, 90, 97, 97, 99, 99, 101, 101, 111, 111, 119, 119, 136, 136, 139, 139, 169, 169, 177, 177, 196, 196, 232, 232, 238, 238, 241, 241, 260, 260, 275, 275, 293, 293, 298, 298, 302, 302, 325, 325, 336, 336, 349, 349, 391, 391, 403, 403, 546, 546, 556, 556, 580, 580, 585, 585, 610, 610, 714, 714]}, "dispersion_cm-1": {"(ζ, 0, 0)": {"ζ = 0": [0, 0, 0, 69, 78, 88, 92, 109, 110, 113, 117, 120, 128, 140, 142, 143, 146, 147, 150, 152, 159, 189, 224, 235, 237, 241, 241, 244, 249, 268, 272, 275, 280, 286, 292, 294, 314, 326, 326, 333, 344, 349, 353, 362, 362, 370, 390, 398, 545, 548, 578, 578, 579, 583, 585, 591, 591, 596, 708, 727], "ζ = 1/4*": [48, 57, 83, 86, 97, 97, 108, 110, 115, 121, 122, 126, 132, 136, 137, 142, 145, 150, 155, 156, 167, 189, 210, 223, 235, 236, 238, 242, 250, 251, 260, 264, 287, 289, 302, 304, 308, 324, 328, 331, 335, 346, 348, 355, 363, 387, 391, 403, 554, 555, 561, 567, 582, 594, 597, 597, 603, 605, 724, 730], "ζ = 1/2": [77, 77, 87, 90, 94, 95, 108, 108, 111, 119, 120, 124, 144, 147, 157, 158, 162, 166, 169, 173, 180, 181, 208, 217, 224, 226, 237, 243, 243, 246, 248, 252, 292, 292, 294, 299, 314, 318, 322, 327, 342, 348, 350, 357, 357, 363, 410, 413, 556, 557, 559, 560, 588, 599, 601, 607, 613, 614, 736, 737]}, "(0, ζ, 0)": {"ζ = 0": [0, 0, 0, 69, 78, 88, 92, 109, 110, 113, 117, 120, 128, 140, 142, 143, 146, 147, 150, 152, 159, 189, 224, 235, 237, 241, 241, 244, 249, 268, 272, 275, 280, 286, 292, 294, 314, 326, 326, 333, 344, 349, 353, 362, 362, 370, 390, 398, 545, 548, 578, 578, 579, 583, 585, 591, 591, 596, 708, 727], "ζ = 1/4*": [44, 48, 79, 89, 91, 94, 104, 111, 113, 120, 125, 132, 133, 135, 139, 142, 147, 151, 162, 162, 163, 196, 210, 229, 233, 239, 243, 247, 252, 253, 274, 279, 283, 284, 296, 300, 308, 314, 330, 334, 340, 346, 355, 362, 367, 369, 392, 397, 548, 551, 565, 572, 583, 587, 591, 595, 597, 608, 717, 729], "ζ = 1/2": [80, 80, 87, 87, 102, 102, 108, 108, 117, 117, 130, 130, 135, 135, 159, 159, 161, 161, 172, 172, 183, 183, 215, 215, 230, 230, 237, 237, 252, 252, 273, 273, 293, 293, 298, 298, 303, 303, 330, 330, 345, 345, 357, 357, 376, 376, 392, 392, 557, 557, 560, 560, 580, 580, 602, 602, 610, 610, 728, 728]}, "(0, 0, ζ)": {"ζ = 0": [0, 0, 0, 69, 78, 88, 92, 109, 110, 113, 117, 120, 128, 140, 142, 143, 146, 147, 150, 152, 159, 189, 224, 235, 237, 241, 241, 244, 249, 268, 272, 275, 280, 286, 292, 294, 314, 326, 326, 333, 344, 349, 353, 362, 362, 370, 390, 398, 545, 548, 578, 578, 579, 583, 585, 591, 591, 596, 708, 727], "ζ = 1/4*": [32, 35, 57, 72, 86, 89, 98, 107, 114, 116, 119, 120, 131, 137, 138, 145, 145, 148, 151, 156, 158, 193, 211, 213, 237, 241, 242, 246, 247, 262, 263, 271, 284, 292, 295, 297, 316, 327, 328, 334, 340, 349, 353, 365, 369, 373, 381, 394, 552, 554, 571, 573, 581, 584, 587, 593, 596, 606, 716, 728], "ζ = 1/2": [54, 54, 66, 66, 94, 94, 114, 114, 119, 119, 122, 122, 128, 128, 147, 147, 150, 150, 156, 156, 162, 162, 204, 204, 234, 234, 245, 245, 250, 250, 266, 266, 289, 289, 300, 300, 319, 319, 331, 331, 349, 349, 360, 360, 371, 371, 383, 383, 563, 563, 565, 565, 583, 583, 589, 589, 611, 611, 726, 726]}}, "density_of_states": {"bin_width_cm-1": 40, "percent_of_modes": [0, 3, 14, 13, 6, 8, 10, 9, 10, 6, 1, 0, 0, 5, 9, 3, 0, 1, 2]}, "mean_frequency_cm-1": 298, "mean_frequency_by_element_cm-1": {"Sr": 126, "Fe": 222, "Pt": 203, "O": 383}, "debye_temperature_of_the_mean_frequency_K": 571, "widest_gap_cm-1": 131, "branch_groups": [{"branches": 48, "range_cm-1": [0, 413], "kinetic_energy_percent": {"O": 51, "Sr": 25, "Fe": 12, "Pt": 12}}, {"branches": 10, "range_cm-1": [544, 614], "kinetic_energy_percent": {"O": 96}}, {"branches": 2, "range_cm-1": [708, 737], "kinetic_energy_percent": {"O": 97}}], "zero_point_energy_meV_per_atom": 55.3, "vibrational_free_energy_meV_per_atom": {"50 K": 55, "100 K": 53, "200 K": 42, "298 K": 22, "600 K": -78, "1000 K": -266}, "vibrational_entropy_J_per_K_mol_atoms": {"50 K": 1.6, "100 K": 6.2, "200 K": 15.7, "298 K": 23.2, "600 K": 38.8, "1000 K": 51.1}, "isochoric_heat_capacity_J_per_K_mol_atoms": {"50 K": 3.8, "100 K": 10.0, "200 K": 17.2, "298 K": 20.5, "600 K": 23.6, "1000 K": 24.4}, "isochoric_specific_heat_at_298_K_J_per_g_K": 0.392, "mean_on_site_force_constant_N_per_m": {"Sr": 94, "Fe": 173, "Pt": 696, "O": 166}, "rms_displacement_along_one_axis_at_298_K_Å": {"Sr": 0.085, "Fe": 0.065, "Pt": 0.051, "O": 0.092}, "rms_displacement_along_one_axis_at_0_K_Å": {"Sr": 0.041, "Fe": 0.039, "Pt": 0.025, "O": 0.06}, "rms_displacement_by_axis_at_298_K_Å": {"Sr": {"a": 0.084, "b": 0.087, "c": 0.083}, "Fe": {"a": 0.066, "b": 0.066, "c": 0.065}, "Pt": {"a": 0.05, "b": 0.051, "c": 0.05}, "O": {"a": 0.09, "b": 0.095, "c": 0.09}}}, "ground_state": {"method": "r²SCAN+U", "program": "dft", "energy_above_hull_meV_per_atom": 0, "magnetic_order": "ferromagnetic", "kind_of_order_is_decided_in_this_method": false}, "notes_on_the_results": {"notes": ["The zone's boundary is listed only where a wave doubles the cell. The softest mode there has 48% of its kinetic energy on Sr, 29% on O and 17% on Pt, and moves the atoms mostly along b. O moves furthest.", "It's calculated as a metal, without LO–TO splitting, so if the real crystal has a gap, the top of each band of modes may be too low.", "The forces are those of its calculated ferromagnetic order at 0 K.", "The remaining notes are on the crystal's structure and ground state.", "The magnetic order is undecided, since the lowest states are too close to rank with confidence.", "The crystal comes out as a metal with its U, which suits insulators: a U favours moments, and an order of charges or orbitals that would open a gap can be missed.", "Spin–orbit coupling takes the ground state's density of states at the Fermi level from 0.32 to 0.40 per eV per atom."]}, "run_times": {"this_property": ["r²SCAN+U single point, 145 runs (spin-polarised): from 14 s (20 atoms, 192 k-points) to 5.5 min (40 atoms, 96 k-points) on 16 vCPUs, summing to 4.8 h.", "phonopy, phonon spectrum and thermal properties from given force constants (20 atoms): 2 s on 4 vCPUs (AMD EPYC).", "phonopy, phonon density of states from given force constants (20 atoms): 1 s on 4 vCPUs (AMD EPYC).", "phonopy, phonon dispersion from given force constants (20 atoms): 1 s on 4 vCPUs (AMD EPYC).", "Together these used 76 vCPU-hours."]}}